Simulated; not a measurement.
{"formula": "SbSeI", "space_group": "Pnma", "property": "band gap", "method": {"name": "HSE06, without phonons or spin–orbit coupling, but for the values that name the coupling", "program": "dft", "known_error": "In our tests on 150 semiconductors to which it gave 1 to 4 eV, HSE06 missed the measured gap by 0.3 eV on average, and was up to about 1 eV too narrow in ionic ones."}, "notes": ["HSE06's band edges were sought on its k-mesh, at points where the ground state's bands lie at or near their edges, and where its own levels pointed to a narrower gap. So a place that symmetry doesn't fix is usually taken from those bands, and is only rough.", "The change that spin–orbit coupling makes to the gap is from HSE06 made self-consistent with it.", "In our tests on 16 gaps under 4 eV, HSE06 with the coupling was 0.2 eV narrower than measured on average, and it can be 1 eV narrower in an ionic crystal.", "Coordinates of k are in the reciprocal axes of the conventional cell."], "values": {"band_gap_eV": 1.99, "gap_type": "indirect", "valence_top_at": "near k = (0, 0, 0.43)", "conduction_bottom_at": "near k = (0.37, 0, 0.43)", "least_direct_gap_eV": 2.05, "least_direct_gap_at": "near k = (0.27, 0, 0.36)", "band_gap_with_spin_orbit_eV": 1.81, "least_direct_gap_with_spin_orbit_eV": 1.86}, "measured": ["The measured band gap is 1.66 eV, an indirect gap, at an unstated temperature, taken here to be of the form with space group Pnma (quoted by Butler et al., arXiv:1412.6929, 2014).", "The measured optical gap is 1.7 eV, from a Tauc plot for direct transitions, at an unstated temperature, by diffuse reflectance, on a powder, taken here to be of the form with space group Pnma (Dolcet Sadurni, thesis, 2026).", "A measured gap includes the effects of vibrations and of spin–orbit coupling, which usually narrow it, and an optical one is lower again by the exciton's binding. Where the gap is indirect, a value that isn't said to be direct or indirect may be the lowest direct gap.", "A measured optical gap includes the effect of vibrations, which usually narrow it, by as much as 1 eV in the widest gaps. The exciton's binding lowers it too, and only some calculations include that. It can lie above a calculated one where the gap is indirect or forbidden, or where it is read from a Tauc plot, which depends on the kind of transition that is assumed.", "Measured: band gap 1.66 eV (indirect).", "Measured: band gap 1.7 eV."], "structure": {"cell": {"a": 8.833, "b": 4.14, "c": 10.506}, "sites": [["Sb", "4c", 0.1151, 0.25, 0.1293], ["Se", "4c", 0.3355, 0.25, 0.4539], ["I", "4c", 0.0158, 0.25, 0.6744]], "relaxed_in": "r²SCAN+rVV10", "starting_structure": "a measured one from the Crystallography Open Database"}, "ground_state": {"method": "r²SCAN+rVV10", "program": "dft", "energy_above_hull_meV_per_atom": 0, "band_gap_eV": 1.63, "band_gap_with_spin_orbit_eV": 1.47, "magnetic_order": "none"}, "notes_on_the_results": {"notes": ["At their nearest, the two edges' k-points lie 0.26 Å⁻¹ apart."]}, "run_times": {"this_property": ["HSE06 single point with band energies, 2 runs (12 atoms): 31 s (8 k-points, bands at 4 k-points) and 34 s (32 k-points, bands at 7 k-points) on 16 vCPUs (AMD EPYC).", "HSE06+SOC single point with band energies (12 atoms, 8 k-points, bands at 4 k-points): 1.9 min on 32 vCPUs (AMD EPYC).", "Together these used 78 vCPU-minutes."]}}